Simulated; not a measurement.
{"formula": "Sc8Cu2In", "space_group": "C2/m", "property": "a calculation that gave no result", "of": {"calculation": "magnetocrystalline anisotropy", "settings": {"functional": "r2SCAN", "self-consistent": false}}, "method": {"name": "magnetocrystalline anisotropy, for the crystal as relaxed in r²SCAN", "program": "dft"}, "caution": "The crystal's structure or ground state is in some doubt; see the notes after the results.", "structure": {"cell": {"a": 15.656, "b": 4.632, "c": 7.216, "beta": 115.2}, "sites": [["Sc", "4i", 0.1035, 0, 0.477], ["Sc", "4i", 0.1868, 0, 0.9752], ["Sc", "4i", 0.3228, 0, 0.7326], ["Sc", "4i", 0.4519, 0, 0.2529], ["Cu", "4i", 0.3097, 0, 0.3532], ["In", "2a", 0, 0, 0]], "relaxed_in": "r²SCAN", "starting_structure": "a calculated one from the Alexandria database"}, "ground_state": {"method": "r²SCAN", "program": "dft", "energy_above_hull_meV_per_atom": 45, "magnetic_order": "ferromagnetic", "kind_of_order_is_decided_in_this_method": false}, "notes_on_the_results": {"notes": ["The anisotropy is not settled, since the spins' response to spin–orbit coupling could not be solved.", "The remaining notes are on the crystal's structure and ground state.", "The magnetic order is undecided, since the lowest states are too close to rank with confidence. DFT often gives a metal weak moments that the real one lacks, so this one's may not be real."]}, "run_times": {"this_calculation": ["r²SCAN single point with force-theorem magnetic anisotropy, stopped by an error (11 atoms, 225 k-points, spin-polarised): 48 s on 16 vCPUs (AMD EPYC)."]}}